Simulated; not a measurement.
{"formula": "Cs2KMnF6", "space_group": "Fm-3m", "property": "the elastic constants, and the bulk, shear and Young's moduli", "method": {"name": "small strains, starting from the crystal as relaxed in vdW-DF-cx", "program": "VASP 6.6.1", "run_in": "vdW-DF-cx", "as_run": ["VASP strained the relaxed crystal, in vdW-DF-cx."], "in_general": "The cell is strained slightly along each independent direction, its atoms are relaxed, and the elastic constants are read from the stresses, in the ground state's own method and magnetic order. The moduli are Hill's means for a dense polycrystal at 0 K. They say how a perfect crystal gives at first, and nothing of when it yields or breaks. Our DFT code, VASP or ABINIT gives the forces and stresses, and our own scripts fit the constants to them. Outside our DFT code they also relax the atoms, and they correct VASP's stress for its cutoff."}, "notes": ["VASP strained the relaxed crystal, in vdW-DF-cx."], "caution": "Some of these results are doubtful; see the notes after them.", "values": {"bulk_modulus_in_GPa": null, "shear_modulus_in_GPa": null, "Young's_modulus_in_GPa": null}, "structure": {"cell": {"a": 9.043}, "sites": [["Cs", "8c", 0.25, 0.25, 0.25], ["K", "4a", 0, 0, 0], ["Mn", "4b", 0.5, 0.5, 0.5], ["F", "24e", 0.2842, 0, 0]], "relaxed_in": "vdW-DF-cx", "starting_structure": "a calculated one from the Materials Project"}, "notes_on_the_results": {"notes": ["Stiffness: no reliable result. A strained cell lies 2.0 meV per atom lower than it would if its stress were linear in the strain, so the stresses give no reliable elastic constants. That can happen where a strain lets an open shell's orbitals or spins settle into another state, or where the crystal is near an instability.", "A linear fit to the stresses all the same gives, in GPa, C₁₁ = −15.1, C₁₂ = 58.9, C₄₄ = 14.6 (atoms relaxed under strains of about 1%, averaged over magnetic domains). By those the crystal would be mechanically unstable. These numbers may be far off, and don't count as results."]}, "run_times": {"this_calculation": ["The learned potential PET-OMat, finite-difference Hessian to precondition DFT's relaxation, 5 runs (10 atoms): 11 to 12 s each on 4 vCPUs (AMD EPYC), summing to 57 s.", "VASP, vdW-DF-cx relaxation in a fixed cell for the elastic constants, 5 runs (10 atoms, 9×9×9 k-mesh, spin-polarised): from 6.0 min (1 step) to 2.6 h (12 steps) on 16 vCPUs, summing to 5.5 h.", "VASP, vdW-DF-cx single point for the elastic constants (10 atoms, 9×9×9 k-mesh, spin-polarised): 7.0 min on 16 vCPUs (AMD EPYC).", "Together these used 90 vCPU-hours."]}}